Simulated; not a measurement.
{"formula": "Ca2NiIr3Sn4", "space_group": "P-4m2", "property": "Bader charges", "method": {"name": "r²SCAN, with Bader's analysis of the density", "program": "our DFT code", "known_error": "In our tests on over 100 crystals, our DFT code's and VASP's mean charges of an element differed by 0.01 e in the median, and by about 0.3 e at most, in perchlorates, where our DFT code's match a calculation with all the electrons."}, "notes": ["Sites are numbered by element in the order of the structure's list, and are given only where an element's atoms differ by 0.05 e or more.", "A Bader charge is not an oxidation state: in a salt it's usually smaller, and in an alloy it also counts how the atoms share the space.", "Our own script averages the atoms' charges, and gives any maximum of the density on a bond between two like atoms of a non-metal or metalloid to those atoms.", "Electrons between the atoms, as in an electride, count as an atom's unless the density has a maximum there.", "The values leave out spin–orbit coupling."], "caution": "The crystal's structure or ground state is in some doubt; see the notes after the results.", "values": {"mean_charges_e": {"Ca": 1.46, "Ni": -0.26, "Ir": -1.45, "Sn": 0.42}, "charges_of_unlike_sites_e": {"Ir1": -1.24, "Ir2": -1.56, "Sn1": 0.6, "Sn2": 0.6, "Sn3": 0.24}, "mean_basin_volumes_Å3": {"Ca": 14.4, "Ni": 16.7, "Ir": 27.7, "Sn": 20.9}}, "structure": {"cell": {"a": 4.412, "c": 10.904}, "sites": [["Ca", "2g", 0, 0.5, 0.2429], ["Ni", "1a", 0, 0, 0], ["Ir", "1b", 0.5, 0.5, 0], ["Ir", "2g", 0, 0.5, 0.6354], ["Sn", "1c", 0.5, 0.5, 0.5], ["Sn", "1d", 0, 0, 0.5], ["Sn", "2g", 0, 0.5, 0.8743]], "relaxed_in": "r²SCAN", "starting_structure": "a calculated one from the Alexandria database"}, "ground_state": {"method": "r²SCAN", "program": "our DFT code", "energy_above_hull_meV_per_atom": 65, "magnetic_order": "ferromagnetic", "kind_of_order_is_decided_in_this_method": false}, "notes_on_the_results": {"notes": ["The remaining notes are on the crystal's structure and ground state.", "The magnetic order is undecided, since the lowest states are too close to rank with confidence. DFT often gives a metal weak moments that the real one lacks, so this one's may not be real."]}, "run_times": {"this_property": ["Our DFT code, r²SCAN single point with Bader charges (10 atoms, 512 k-points, spin-polarised): 59 s on 16 vCPUs (AMD EPYC)."]}}